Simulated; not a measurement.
{"formula": "BaInSn3", "space_group": "Cmcm", "property": "optical response and colour of a metal", "method": {"name": "r²SCAN", "program": "dft", "known_error": "In our tests on 21 metals, its reflectance near 633 nm missed the measured one by 4 percentage points in the median, but by 19 to 28 in copper, TiN and AuAl₂, and in an earlier test by 38 in VN."}, "notes": ["The spectrum is that of independent particles, without local fields or spin–orbit coupling. The free electrons' damping isn't calculated, but taken as 0.1 eV. The transitions between bands are smeared by 0.1 eV, and their lifetimes, which would smooth peaks and dips, are left out.", "A reflectance is a flat surface's at normal incidence, and the colour is that of its mirror reflection in daylight. They and ε are means over polarisations. The film is free-standing and has that mean ε, and the sunlight is AM1.5G. The sphere is far smaller than the wavelength, and a value for a range is a mean over photon energy. The dip is the lowest clear local minimum from 390 to 750 nm, and its place is only rough.", "The lowest plasmon is taken as the first energy at which ε₁ rises through zero with an ε₂ under 2, or under 5 if that zero is sharp. The strongest peak of energy loss can lie far higher. Over 8 eV ε₁ often grazes zero, so the plasmon can be many eV wide, and another zero could have counted. Its energy hasn't been tested against measurement.", "The remaining notes are on the crystal's structure and ground state.", "r²SCAN puts grey tin, the reference for Sn, about 0.1 eV per atom too far below white tin, the metal (against the real difference in Mehl et al., arXiv:2010.07168). So a metal's formation energy can be about 0.1 eV too high for each Sn atom, as our fit to measured intermetallics also finds, with a wide scatter. That changes its energy above the hull only where elemental Sn is a competing phase."], "structure": {"cell": {"a": 7.854, "b": 10.696, "c": 7.618}, "sites": [["Ba", "4c", 0, 0.244, 0.25], ["In", "4c", 0, 0.6211, 0.25], ["Sn", "4c", 0, 0.8898, 0.25], ["Sn", "8e", 0.2585, 0, 0]], "relaxed_in": "r²SCAN", "starting_structure": "a calculated one from the Alexandria database"}, "values": {"unscreened_plasma_energy_of_free_electrons_eV": 5.04, "least_unscreened_plasma_energy_over_polarisations_eV": 1.5, "polarisation_of_plasmon_and_onset": "along a", "lowest_plasmon_eV": 10.99, "interband_onset_eV": null, "reflectance_percent": {"450 nm": 64, "550 nm": 60, "633 nm": 60, "650 nm": 59}, "permittivity_at_633_nm": {"ε1": 0.95, "ε2": 24}, "dip_in_reflectance": {"wavelength_nm": 740, "reflectance_percent": 57}, "interband_ε2": {"0.5 eV": 35, "0.75 eV": 15, "1 eV": 16, "1.25 eV": 17, "1.5 eV": 19, "2 eV": 24, "3 eV": 15, "5 eV": 5.2}, "colour_CIELAB": {"L*": 82, "a*": 1, "b*": -3, "C*": 3}, "sunlight_absorbed_by_an_opaque_piece_percent": 37, "daylight_through_a_10_nm_film_percent": 19, "width_of_hyperbolic_range_eV": 0.62, "absorption_of_a_small_sphere_in_water_um2_per_um3": {"400 to 700 nm": 12, "700 to 1350 nm": 4.3}, "mean_interband_ε2_from_800_to_2500_nm": 18}, "ground_state": {"method": "r²SCAN", "program": "dft", "energy_above_hull_meV_per_atom": 41, "magnetic_order": "none"}, "notes_on_the_results": {"notes": ["The free electrons' plasma energy is 5.04 eV (6.1 along a, 1.5 along b and 6.0 along c). The plasmon is given for light polarised along a, where the crystal conducts best. With the transitions between bands, the lowest plasmon lies at 10.99 eV, where that polarisation's ε₁ rises through zero and ε₂, with the free electrons' part, is 0.35.", "Up to 8 eV, the mean ε₂ of the transitions between bands has a local peak of 24 at 2.0 eV. For light polarised along a, the ε₂ of the transitions between bands is already over 1 at 0.3 eV, the lowest energy that is looked at, so no onset is given. A clear window, in which it stays under 1 just above the plasmon, is looked for only where the plasmon lies under 5 eV.", "At 633 nm, by axis, ε is −9.7 + 24i along a, 18 + 24i along b and −5.7 + 23i along c. Depending on the polarisation, it reflects 65% along a, 52% along b and 61% along c, a contrast of 13 points.", "The absorption of a small sphere of it in water has no strong, clear peak between 0.5 and 5 eV, but rises to 94 μm² per μm³ by 5 eV. The sphere's plasmon needs ε₁ near −3.5 and a small ε₂.", "From 0.44 eV to 1.06 eV the crystal is hyperbolic: ε₁ is negative for one polarisation and positive for another, and in both larger in size than ε₂. The loss matters least at 0.74 eV, where ε is −72 + 28i along a, 19 + 7.2i along b and −78 + 29i along c. Its lower end is set by the positive ε₁, and just beyond it ε is 9.1 + 10i along b. Its upper end is set by the negative ε₁, and just beyond it ε is −24 + 24i along c."]}, "run_times": {"this_property": ["r²SCAN single point with independent-particle optics (10 atoms, 192 k-points, 96-point k-mesh for the optics, 162 bands, k·p interpolation between the k-points): 2.0 min on 4 vCPUs (AMD EPYC)."]}}